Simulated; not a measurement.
{"material": "amorphous GeO₂", "defect": "interstitial C", "method": "These results are calculated by density functional theory, in the hybrid HSE06 unless a key names another functional. The film is modelled by 6 periodic cells, with no surface, which were chosen from 11 for a low energy and a wide gap. First the learned potential PET-MAD-S 1.6 quenched them from the melt at about 60 K/ps, with springs to keep hot anions from pairing. r²SCAN then aged each by keeping whichever of over 100 local disturbances lowered it, and r²SCAN+rVV10 relaxed it to zero stress. Plain r²SCAN then relaxed its atoms once more. Each site is a random hollow of a cell. The film only relaxes about the defect, and isn't melted or annealed with it, so an impurity that was there during growth may be bonded otherwise. The search can move the defect by a bond or more, and to another place at each charge. Our plane-wave PAW DFT code relaxed each charge at fixed volume and spin, first in r²SCAN (500 eV) from distorted starts and from the neighbouring charges' structures, and then in HSE06 (450 eV) from the best of those, at the k-point (¼, ¼, ¼), with Γ too for the band edges. Spin–orbit coupling and zero-point motion are left out. Charged cells have Kumagai and Oba's correction, and vertical levels that of Gake et al., both in our own code, with the film's dielectric constants from perturbation theory in r²SCAN, at Γ in one to three of its cells.", "known_error": "In our tests, mostly on vacancies, H and main-group guests in oxides and nitrides, a site's thermodynamic level in HSE06 moved by 0.05 eV in VASP at the same structures (root mean square), by 0.2 in a cell four times as large, and by 0.2 with 60% more starts, which moved a mean of six sites by 0.1. Most hardly moved, and a few by 1 eV or more. Those starts moved HSE06's vertical levels by 0.4 eV, and formation energies in both HSE06 and r²SCAN by 0.2, apart from two sites in Si₃N₄. Where we compared them, HSE06's gaps of such cells lay from about 1.5 eV under measured ones (SiO₂ and AlN) to about 1 over (Nb₂O₅), so whether a level near an edge is in a real film's gap isn't settled.", "check_against_measurements": "In HSE06, eleven vertical levels in amorphous oxides were 0.9 eV from measured absorption, photoemission and detrapping energies (root mean square), which misses our bar of 0.6, though an absorption also has the attraction that these leave out. The error in a change was 1.2 eV, against 2.1 for predicting none. HSE06's thermodynamic levels in two silicate glasses failed against redox potentials in melts: under 80% of pairs were in order, and changes were worse than predicting none. A melt compensates each charge and these cells don't, and the errors follow the defect's charge, by about 1 eV for each unit.", "warnings": [], "definitions": "A level is the Fermi level at which two relaxed charges are equal in energy, whatever barrier lies between them. A vertical level keeps the atoms of its first charge, and has no attraction between electron and hole. Each method's edges are its own highest filled and lowest empty levels of the same cell with nothing added. They can be tail states, and they and the film's own traps can lie on the miscoordinated atoms that a fast quench leaves. U is the level at which a charge gains an electron less that at which it loses one. It is given only at sites where every carrier is on or beside the defect, and the spin on the C changes in both steps with no bond between anions made or broken, so its mean needn't be the difference of the mean levels. A carrier counts as spread if under about half of it lies in a sphere of 15 atoms' volume. So small a cell can't hold a shallow, hydrogen-like state. A state with no unpaired electron is spin-restricted. Each method has its own state of each charge, which is the lowest that it found, except that one with a spread carrier has to be 0.7 eV lower to count, and one with a carrier trapped elsewhere 0.5 eV. Charges that weren't tried can be lower, as the film itself can trap further carriers. A bond is any contact within 0.45 Å of the covalent radii's sum that no third atom bridges at over 80°. Formation energies have the Fermi level at the method's own valence edge, and exchange atoms with graphite. They leave out what the glass itself gained, where undoing the defect shows a gain. If the C held all the change, its formal valence would be the charge. An atom's spin or share is that in its Voronoi cell.", "charges_tried": ["+2", "+1", "0", "−1", "−2"], "charges_left_out_as_too_large_for_the_cell": ["+4", "+3", "−3", "−4"], "site": "5 of 6", "place_angstrom": [7.62, -0.1, 4.51], "the_host_cells_atoms_by_number_of_bonds_in_r2scan": {"Ge": {"4": 36}, "O": {"2": 72}}, "structure_before_relaxing_made_from_the_r2scan_host": {"lattice_angstrom": [[12.326, -0.205, -0.277], [-0.206, 11.805, -0.128], [-0.279, -0.127, 11.4]], "positions_angstrom": {"Ge1": [4.34, 6.1, 3.84], "Ge2": [3.3, 0.14, 9.24], "Ge3": [2.19, 4.35, 8.9], "Ge4": [5.08, 2.06, 2.57], "Ge5": [4.16, 5.97, 7.0], "Ge6": [8.89, 7.92, 3.61], "Ge7": [11.45, 9.47, 8.55], "Ge8": [5.05, 1.23, 6.77], "Ge9": [4.36, 2.43, 10.8], "Ge10": [7.1, 5.72, 4.65], "Ge11": [1.97, 9.57, 7.82], "Ge12": [6.59, 3.94, 7.17], "Ge13": [1.63, 4.59, 3.51], "Ge14": [11.07, 9.94, 3.8], "Ge15": [8.91, 7.89, 9.43], "Ge16": [0.25, 2.47, 1.56], "Ge17": [8.96, 4.91, 8.85], "Ge18": [4.72, 11.15, 3.91], "Ge19": [4.97, 8.71, 7.75], "Ge20": [1.49, 6.27, 11.2], "Ge21": [6.52, 8.93, 5.05], "Ge22": [4.21, 7.78, 1.2], "Ge23": [-0.07, 11.8, -0.16], "Ge24": [9.91, 2.14, 8.42], "Ge25": [1.78, 11.07, 4.94], "Ge26": [0.57, 1.84, 8.25], "Ge27": [-0.16, 6.57, 2.27], "Ge28": [1.33, 9.04, 0.97], "Ge29": [6.85, 10.15, 9.62], "Ge30": [10.08, 4.5, 0.68], "Ge31": [7.22, 1.48, 10.13], "Ge32": [10.77, -0.15, 6.56], "Ge33": [2.85, 2.35, 4.96], "Ge34": [10.52, 0.23, 1.87], "Ge35": [8.05, 2.21, 1.78], "Ge36": [7.4, 8.48, 0.58], "O37": [3.23, 10.33, 4.32], "O38": [3.37, 3.57, 9.93], "O39": [3.03, 5.42, 2.92], "O40": [0.95, 1.52, 0.26], "O41": [9.11, 6.57, 8.31], "O42": [0.83, 5.72, 1.1], "O43": [0.9, 7.92, 10.92], "O44": [11.26, 3.22, 0.68], "O45": [4.82, 0.31, 2.57], "O46": [10.51, 10.1, 7.22], "O47": [8.13, 7.38, 10.91], "O48": [8.25, 8.95, 4.89], "O49": [11.92, 1.11, 2.44], "O50": [7.26, 4.5, 8.68], "O51": [7.61, 4.64, 5.91], "O52": [4.96, 4.43, 6.87], "O53": [0.27, 5.69, 3.72], "O54": [1.84, 3.76, 5.03], "O55": [7.19, -0.01, 9.24], "O56": [3.48, 6.52, 0.2], "O57": [4.59, 0.12, 8.04], "O58": [5.86, 2.55, 9.88], "O59": [3.05, 9.11, 1.33], "O60": [0.45, 8.76, 8.11], "O61": [2.81, 5.73, 8.04], "O62": [5.49, 0.42, 5.3], "O63": [8.57, 6.21, 3.86], "O64": [5.26, 9.51, 9.26], "O65": [1.95, 0.91, 4.52], "O66": [11.51, 1.82, 9.05], "O67": [6.77, 2.4, 2.94], "O68": [8.04, 8.41, 2.18], "O69": [6.19, 7.2, 5.11], "O70": [1.93, 1.17, 9.05], "O71": [0.47, 10.14, 4.3], "O72": [5.85, 9.59, 6.51], "O73": [3.6, 6.4, 5.4], "O74": [4.69, 7.49, 2.85], "O75": [10.52, 8.55, 9.69], "O76": [5.76, 5.04, 3.75], "O77": [10.76, 0.04, 0.12], "O78": [9.85, 3.79, 7.83], "O79": [0.74, 10.65, 0.89], "O80": [4.7, 2.92, 1.1], "O81": [6.48, 2.19, 7.13], "O82": [3.96, 0.72, 10.73], "O83": [5.35, 7.01, 7.78], "O84": [0.32, 8.25, 2.21], "O85": [8.77, 2.19, 9.74], "O86": [7.5, 10.12, -0.07], "O87": [5.73, 8.04, 0.39], "O88": [-0.04, 0.96, 6.87], "O89": [5.91, 9.89, 3.72], "O90": [9.18, 1.11, 2.51], "O91": [10.6, 8.24, 3.83], "O92": [9.54, 0.94, 7.18], "O93": [7.43, 1.29, 0.43], "O94": [7.95, 9.15, 8.67], "O95": [2.52, 10.31, 9.31], "O96": [3.27, 8.54, 7.31], "O97": [9.59, 4.95, 10.46], "O98": [1.19, 3.42, 7.83], "O99": [1.78, 10.89, 6.68], "O100": [1.07, 5.17, 9.96], "O101": [1.54, 3.29, 2.34], "O102": [10.51, 5.95, 1.6], "O103": [3.54, 2.09, 6.54], "O104": [10.4, 10.38, 2.26], "O105": [-0.26, 11.12, 9.6], "O106": [10.32, 11.2, 4.77], "O107": [8.61, 3.82, 1.36], "O108": [4.12, 2.75, 3.84], "C109": [7.62, -0.1, 4.51]}}, "gap_in_hse06_ev": 5.19, "gap_in_r2scan_ev": 3.9, "levels": [{"charges": "+2/+1", "above_valence_edge_in_hse06_ev": 3.55, "below_conduction_edge_in_hse06_ev": 1.64, "above_valence_edge_in_r2scan_ev": 2.29, "notes_on_hse06": ["Here a carrier lies mainly on the film's atoms beyond the defect's first neighbours at charge +1, in a trap that the film has anyway or that the defect made."]}, {"charges": "+1/0", "above_valence_edge_in_hse06_ev": 2.99, "below_conduction_edge_in_hse06_ev": 2.2, "above_valence_edge_in_r2scan_ev": 2.29, "notes_on_hse06": ["Here a carrier lies mainly on the film's atoms beyond the defect's first neighbours at charge +1, in a trap that the film has anyway or that the defect made."]}, {"charges": "0/−1", "above_valence_edge_in_hse06_ev": 4.91, "below_conduction_edge_in_hse06_ev": 0.28, "above_valence_edge_in_r2scan_ev": 3.93}, {"charges": "−1/−2", "above_valence_edge_in_hse06_ev": 5.58, "below_conduction_edge_in_hse06_ev": -0.38, "above_valence_edge_in_r2scan_ev": 4.62, "notes_on_hse06": ["Here it lies above the conduction edge, so charge −2 is at best metastable."]}, {"charges": "+2/0", "above_valence_edge_in_hse06_ev": 3.27, "below_conduction_edge_in_hse06_ev": 1.92, "above_valence_edge_in_r2scan_ev": 2.29}], "vertical_levels": [{"from_charge": "0", "to_charge": "+1", "above_valence_edge_in_hse06_ev": 0.86, "below_conduction_edge_in_hse06_ev": 4.34}, {"from_charge": "−1", "to_charge": "0", "above_valence_edge_in_hse06_ev": 3.23, "below_conduction_edge_in_hse06_ev": 1.97}, {"from_charge": "−2", "to_charge": "−1", "above_valence_edge_in_hse06_ev": 2.88, "below_conduction_edge_in_hse06_ev": 2.32}], "u_by_charge_in_hse06_ev": {"−1": 0.67}, "states_in_hse06": [{"charge": "+2", "unpaired_electrons": 0, "carriers": "on or beside the defect", "lowest_of_the_charges_tried_at_fermi_levels": "below 3.27 eV", "formation_energy_in_r2scan_ev": -1.93, "correction_included_in_hse06_ev": 0.91, "bonds_of_the_added_C": "O at 1.21, O at 1.31, O at 1.32 Å", "shortest_new_or_shortened_unbridged_contacts_between_the_films_cations": ["Ge6–Ge21 at 2.48 Å"], "unpaired_electrons_tried_in_either_method": [0, 2], "starts": {"HSE06": 1, "r²SCAN": 31}, "largest_force_ev_per_angstrom": 0.034, "relaxed_positions_of_atoms_that_moved_over_0.15_angstrom": {"Ge4": [4.89, 2.04, 2.41], "Ge5": [4.39, 5.58, 6.9], "Ge6": [8.7, 8.08, 3.83], "Ge7": [11.63, 9.67, 8.46], "Ge10": [7.34, 5.49, 4.6], "Ge11": [2.14, 9.56, 7.67], "Ge12": [6.95, 3.66, 6.8], "Ge14": [10.95, 10.14, 4.05], "Ge15": [9.21, 7.93, 9.74], "Ge16": [0.1, 2.62, 1.47], "Ge17": [8.95, 4.87, 9.05], "Ge18": [4.13, 10.67, 2.58], "Ge19": [4.93, 8.25, 8.01], "Ge20": [1.78, 6.63, 11.17], "Ge21": [7.0, 8.43, 5.6], "Ge22": [4.72, 7.9, 1.32], "Ge23": [-0.19, 11.99, -0.25], "Ge24": [9.93, 2.1, 8.76], "Ge25": [1.8, 10.96, 4.74], "Ge26": [0.52, 1.87, 8.44], "Ge27": [-0.24, 6.4, 1.99], "Ge28": [0.09, 9.03, 0.36], "Ge29": [6.88, 10.01, 9.71], "Ge30": [9.83, 4.23, 0.73], "Ge31": [7.08, 1.36, 10.14], "Ge32": [10.67, 0.06, 6.69], "Ge35": [7.85, 1.88, 1.87], "Ge36": [7.71, 8.56, 0.81], "O37": [2.79, 10.16, 3.56], "O38": [3.26, 3.69, 10.1], "O41": [9.42, 6.55, 8.73], "O42": [0.86, 5.91, 0.71], "O43": [1.18, 8.26, 10.95], "O44": [11.2, 3.25, 0.26], "O45": [4.2, 0.47, 2.1], "O46": [10.4, 10.3, 7.43], "O47": [8.79, 7.67, 11.4], "O48": [6.93, 10.87, 5.29], "O49": [11.62, 1.44, 2.4], "O50": [7.47, 4.44, 8.26], "O51": [7.98, 4.11, 5.44], "O52": [5.41, 4.29, 6.35], "O53": [0.45, 5.92, 3.52], "O54": [1.74, 3.68, 4.93], "O55": [7.14, -0.17, 9.29], "O56": [3.66, 6.87, 0.43], "O58": [5.82, 2.51, 9.74], "O59": [4.32, 9.6, 1.23], "O60": [0.49, 8.99, 7.86], "O61": [2.95, 4.81, 7.41], "O62": [5.21, 0.19, 5.13], "O63": [8.57, 6.36, 3.69], "O64": [5.39, 9.15, 9.42], "O66": [11.47, 1.46, 9.29], "O67": [6.54, 1.98, 3.0], "O68": [8.15, 8.94, 2.44], "O69": [6.82, 6.69, 5.81], "O70": [2.12, 1.31, 8.64], "O71": [0.28, 10.14, 4.74], "O72": [5.89, 9.03, 6.75], "O73": [4.0, 6.47, 5.45], "O74": [4.79, 7.62, 3.05], "O75": [10.91, 8.7, 9.88], "O76": [5.95, 5.16, 3.61], "O78": [10.15, 3.8, 8.4], "O79": [0.36, 10.65, 0.78], "O80": [4.82, 3.06, 1.0], "O81": [6.65, 1.95, 6.92], "O82": [3.87, 0.83, 10.66], "O83": [5.18, 6.54, 8.14], "O84": [-0.49, 8.13, 1.72], "O85": [8.66, 2.07, 9.94], "O87": [6.31, 7.55, 0.68], "O88": [-0.08, 1.03, 7.02], "O89": [5.65, 10.48, 3.54], "O90": [8.91, 0.64, 2.44], "O91": [10.24, 8.57, 4.4], "O92": [9.49, 1.16, 7.35], "O93": [7.12, 1.23, 0.43], "O94": [8.17, 9.07, 8.93], "O95": [2.6, 10.39, 9.13], "O96": [3.25, 8.25, 7.56], "O97": [8.74, 4.81, 10.77], "O98": [0.75, 3.59, 8.47], "O99": [2.39, 10.69, 6.36], "O100": [1.76, 5.96, 9.6], "O101": [1.34, 3.56, 2.16], "O102": [10.49, 5.54, 1.66], "O103": [3.68, 2.07, 6.36], "O104": [10.65, 10.47, 2.38], "O105": [0.01, 11.2, 9.61], "O106": [10.14, 11.42, 4.92], "O107": [8.65, 3.42, 1.72], "O108": [3.96, 2.77, 3.67], "C109": [6.13, -0.69, 4.78]}}, {"charge": "+1", "unpaired_electrons": 1, "carriers": "some trapped elsewhere in the film", "formation_energy_in_r2scan_ev": 0.36, "correction_included_in_hse06_ev": 0.57, "bonds_of_the_added_C": "O at 1.20, O at 1.32, O at 1.34 Å", "shortest_new_or_shortened_unbridged_contacts_between_the_films_cations": ["Ge6–Ge21 at 2.49 Å"], "atoms_with_most_spin": [{"atom": "Ge21", "spin": 0.45, "from_the_added_atom_angstrom": 3.6, "bonds": "O at 1.78, O at 1.80, Ge at 2.49 Å"}, {"atom": "Ge6", "spin": 0.2, "from_the_added_atom_angstrom": 4.1, "bonds": "O at 1.75, O at 1.76, O at 1.78, Ge at 2.49 Å"}], "trapped_pairs": [{"what": "a pair of electrons", "mainly_on": [{"atom": "O48", "share": 0.23, "from_the_added_atom_angstrom": 1.2, "bonds": "C at 1.20 Å"}, {"atom": "O69", "share": 0.17, "from_the_added_atom_angstrom": 4.9, "bonds": "Ge at 1.76, Ge at 1.80 Å"}, {"atom": "Ge21", "share": 0.17, "from_the_added_atom_angstrom": 3.6, "bonds": "O at 1.78, O at 1.80, Ge at 2.49 Å"}]}], "unpaired_electrons_tried_in_either_method": [1], "starts": {"HSE06": 2, "r²SCAN": 33}, "largest_force_ev_per_angstrom": 0.021, "relaxed_positions_of_atoms_that_moved_over_0.15_angstrom": {"Ge4": [4.89, 2.02, 2.42], "Ge5": [4.42, 5.58, 6.92], "Ge6": [8.59, 8.11, 3.96], "Ge7": [11.61, 9.66, 8.47], "Ge8": [5.11, 1.11, 6.66], "Ge10": [7.39, 5.47, 4.61], "Ge11": [2.11, 9.56, 7.67], "Ge12": [6.94, 3.63, 6.78], "Ge14": [10.97, 10.05, 4.0], "Ge15": [9.19, 7.92, 9.78], "Ge16": [0.12, 2.62, 1.46], "Ge17": [8.94, 4.86, 9.04], "Ge18": [4.21, 10.66, 2.62], "Ge19": [4.93, 8.28, 7.94], "Ge20": [1.78, 6.62, 11.17], "Ge21": [7.46, 8.22, 6.18], "Ge22": [4.73, 7.9, 1.31], "Ge23": [-0.19, 11.99, -0.25], "Ge24": [9.93, 2.1, 8.71], "Ge25": [1.81, 10.94, 4.72], "Ge26": [0.53, 1.86, 8.42], "Ge27": [-0.23, 6.41, 2.01], "Ge28": [0.09, 9.02, 0.36], "Ge29": [6.84, 9.99, 9.75], "Ge30": [9.85, 4.23, 0.73], "Ge31": [7.09, 1.35, 10.13], "Ge32": [10.68, 0.02, 6.64], "Ge35": [7.87, 1.89, 1.88], "Ge36": [7.72, 8.55, 0.88], "O37": [2.88, 10.13, 3.6], "O38": [3.26, 3.67, 10.09], "O39": [3.16, 5.39, 3.0], "O41": [9.39, 6.54, 8.75], "O42": [0.88, 5.92, 0.75], "O43": [1.16, 8.25, 10.93], "O44": [11.22, 3.26, 0.26], "O45": [4.22, 0.45, 2.12], "O46": [10.38, 10.3, 7.43], "O47": [8.8, 7.66, 11.43], "O48": [7.05, 11.06, 5.25], "O49": [11.63, 1.46, 2.4], "O50": [7.47, 4.4, 8.25], "O51": [7.95, 4.0, 5.39], "O52": [5.36, 4.22, 6.41], "O53": [0.46, 5.9, 3.53], "O54": [1.74, 3.65, 4.92], "O55": [7.13, -0.19, 9.32], "O56": [3.67, 6.88, 0.39], "O59": [4.36, 9.61, 1.24], "O60": [0.46, 8.98, 7.87], "O61": [2.95, 4.84, 7.41], "O62": [5.18, 0.12, 5.17], "O63": [8.57, 6.35, 3.69], "O64": [5.35, 9.16, 9.4], "O66": [11.47, 1.48, 9.27], "O67": [6.55, 2.0, 3.0], "O68": [8.16, 8.94, 2.48], "O69": [6.93, 6.51, 5.96], "O70": [2.12, 1.31, 8.71], "O71": [0.32, 10.07, 4.64], "O72": [5.9, 8.94, 6.66], "O73": [4.02, 6.47, 5.47], "O74": [4.75, 7.62, 3.03], "O75": [10.89, 8.69, 9.89], "O76": [5.96, 5.17, 3.65], "O78": [10.16, 3.8, 8.38], "O79": [0.38, 10.65, 0.76], "O80": [4.81, 3.04, 1.01], "O81": [6.63, 1.91, 6.95], "O83": [5.15, 6.56, 8.17], "O84": [-0.46, 8.14, 1.73], "O85": [8.67, 2.05, 9.89], "O86": [7.44, 10.07, 0.06], "O87": [6.32, 7.54, 0.68], "O88": [-0.06, 0.99, 7.02], "O89": [5.76, 10.53, 3.53], "O90": [8.93, 0.65, 2.47], "O91": [10.27, 8.5, 4.3], "O92": [9.53, 1.16, 7.28], "O93": [7.16, 1.24, 0.43], "O94": [8.15, 9.06, 8.99], "O95": [2.56, 10.38, 9.14], "O96": [3.23, 8.27, 7.53], "O97": [8.74, 4.78, 10.76], "O98": [0.77, 3.57, 8.42], "O99": [2.31, 10.72, 6.38], "O100": [1.72, 5.92, 9.61], "O101": [1.37, 3.55, 2.15], "O102": [10.51, 5.55, 1.64], "O103": [3.65, 2.02, 6.37], "O104": [10.68, 10.47, 2.34], "O105": [-0.02, 11.2, 9.6], "O106": [10.22, 11.37, 4.88], "O107": [8.68, 3.42, 1.72], "O108": [3.97, 2.75, 3.68], "C109": [6.22, -0.64, 4.78]}}, {"charge": "0", "unpaired_electrons": 0, "carriers": "on or beside the defect", "lowest_of_the_charges_tried_at_fermi_levels": "above 3.27 eV and below 4.91 eV", "formation_energy_in_r2scan_ev": 2.65, "bonds_of_the_added_C": "O at 1.19, Ge at 1.96, Ge at 2.02 Å", "unpaired_electrons_tried_in_either_method": [0, 2], "starts": {"HSE06": 1, "r²SCAN": 37}, "largest_force_ev_per_angstrom": 0.012, "relaxed_positions_of_atoms_that_moved_over_0.15_angstrom": {"Ge4": [4.99, 2.2, 2.55], "Ge6": [8.97, 7.77, 3.52], "Ge10": [7.15, 5.59, 4.59], "Ge18": [4.5, 11.27, 3.8], "Ge21": [6.54, 8.77, 4.97], "O37": [3.07, 10.39, 4.26], "O45": [4.54, 0.51, 2.53], "O47": [8.03, 7.32, 10.71], "O48": [8.27, 8.84, 4.73], "O51": [7.64, 4.42, 5.78], "O62": [5.34, 0.43, 5.26], "O68": [8.32, 8.04, 1.95], "O69": [6.31, 7.03, 5.19], "O71": [0.35, 10.21, 4.38], "O86": [7.61, 10.05, -0.14], "O89": [6.46, 9.99, 2.4], "O106": [10.19, 11.16, 4.85], "C109": [6.1, -1.86, 3.58]}}, {"charge": "−1", "unpaired_electrons": 1, "carriers": "on or beside the defect", "lowest_of_the_charges_tried_at_fermi_levels": "above 4.91 eV", "formation_energy_in_r2scan_ev": 6.58, "correction_included_in_hse06_ev": 0.21, "bonds_of_the_added_C": "O at 1.29, Ge at 1.90, Ge at 1.92 Å", "atoms_with_most_spin": [{"atom": "C109", "spin": 0.59}, {"atom": "O89", "spin": 0.25, "from_the_added_atom_angstrom": 1.3, "bonds": "C at 1.29, Ge at 1.99 Å"}], "unpaired_electrons_tried_in_either_method": [1, 3], "starts": {"HSE06": 2, "r²SCAN": 31}, "largest_force_ev_per_angstrom": 0.01, "relaxed_positions_of_atoms_that_moved_over_0.15_angstrom": {"Ge6": [9.02, 7.75, 3.66], "Ge10": [7.17, 5.59, 4.6], "Ge21": [6.58, 8.81, 4.85], "Ge36": [7.3, 8.66, 0.81], "O41": [9.08, 6.6, 8.46], "O45": [4.57, 0.43, 2.53], "O47": [8.08, 7.58, 11.02], "O48": [8.34, 8.74, 4.94], "O51": [7.62, 4.46, 5.84], "O63": [8.71, 6.05, 3.95], "O68": [8.28, 8.08, 2.15], "O69": [6.26, 7.05, 5.05], "O72": [5.85, 9.5, 6.3], "O87": [5.78, 7.91, 0.3], "O89": [6.27, 9.77, 2.1], "O90": [9.08, 0.98, 2.53], "O97": [9.35, 4.92, 10.6], "O107": [8.67, 3.75, 1.58], "C109": [6.23, -1.92, 3.5]}}, {"charge": "−2", "unpaired_electrons": 0, "carriers": "on or beside the defect", "formation_energy_in_r2scan_ev": 11.2, "correction_included_in_hse06_ev": 0.95, "bonds_of_the_added_C": "O at 1.35, Ge at 1.95, Ge at 2.04, Ge at 2.13 Å", "other_minima": [{"uncorrected_energy_over_this_in_hse06_ev": -0.43, "unpaired_electrons": 0, "carriers": "some trapped elsewhere in the film"}, {"uncorrected_energy_over_this_in_hse06_ev": 1.11, "unpaired_electrons": 2, "carriers": "some trapped elsewhere in the film"}], "unpaired_electrons_tried_in_either_method": [0, 2], "starts": {"HSE06": 3, "r²SCAN": 26}, "largest_force_ev_per_angstrom": 0.02, "relaxed_positions_of_atoms_that_moved_over_0.15_angstrom": {"Ge1": [4.25, 5.93, 3.83], "Ge2": [3.4, 0.14, 9.09], "Ge3": [2.25, 4.48, 9.03], "Ge4": [4.96, 2.13, 2.49], "Ge8": [5.08, 1.1, 6.49], "Ge10": [7.08, 5.65, 4.48], "Ge12": [6.64, 3.79, 6.99], "Ge18": [4.61, 11.09, 3.53], "Ge19": [4.99, 8.69, 7.48], "Ge20": [1.73, 6.46, 11.47], "Ge21": [6.23, 8.75, 4.57], "Ge22": [4.42, 8.31, 1.69], "Ge28": [1.35, 9.13, 1.18], "Ge29": [6.91, 10.16, 9.42], "Ge36": [7.37, 8.8, 0.73], "O39": [3.0, 5.16, 2.92], "O43": [0.94, 8.03, 11.13], "O44": [11.29, 3.33, 0.46], "O45": [4.48, 0.46, 2.38], "O46": [10.65, 10.23, 7.28], "O47": [7.87, 7.63, 10.75], "O48": [7.99, 8.93, 4.56], "O49": [11.67, 1.27, 2.44], "O50": [7.39, 4.33, 8.45], "O51": [7.55, 4.45, 5.65], "O52": [5.0, 4.3, 6.99], "O54": [1.7, 3.64, 5.04], "O56": [3.57, 6.92, 0.67], "O57": [4.62, 0.06, 7.83], "O59": [3.01, 9.44, 1.54], "O62": [5.44, 0.33, 4.98], "O64": [5.35, 9.51, 8.97], "O68": [8.65, 8.15, 1.79], "O69": [6.18, 7.02, 5.1], "O72": [5.69, 9.47, 6.11], "O73": [3.56, 6.02, 5.43], "O74": [4.18, 7.55, 3.28], "O76": [5.75, 5.05, 3.49], "O78": [10.08, 3.86, 8.03], "O79": [0.58, 10.68, 1.1], "O81": [6.5, 2.05, 6.89], "O82": [4.1, 0.74, 10.56], "O86": [7.52, 10.27, -0.29], "O87": [5.83, 7.95, 0.64], "O88": [0.02, 1.11, 6.87], "O89": [6.77, 10.0, 2.12], "O90": [8.98, 0.94, 2.52], "O91": [10.52, 8.26, 4.04], "O92": [9.63, 1.06, 7.2], "O94": [8.08, 9.26, 8.47], "O97": [9.23, 4.98, 10.59], "O98": [1.15, 3.56, 8.04], "O100": [1.34, 5.38, 10.18], "O101": [1.37, 3.25, 2.37], "O103": [3.56, 1.99, 6.4], "O105": [-0.17, 11.04, 9.74], "O107": [8.72, 3.71, 1.56], "C109": [5.88, -2.18, 2.93]}}]}